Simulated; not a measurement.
{"formula": "CuBSeS", "space_group": "Cc", "property": "point defect", "of": {"defect": "Se on S's site"}, "method": {"name": "DD-RSH-CAM supercell at one k-point, with the atoms held where r²SCAN left them after a search in PBEsol, and corrected for its size", "program": "VASP 6.6.1, with our DFT code for the band gap and the permittivities, and pydefect 0.10.1 for the correction"}, "notes": ["Charges from +2 to −2 were calculated, in a supercell of 64 atoms whose images lie 10.3 Å apart. There, at one mean-value k-point, away from Γ, VASP relaxed 17 defect structures with PBEsol, and then, with r²SCAN, the best at each charge that the defect held. A relaxation stops, often at its first step in the second functional, once it is predicted to gain under 4 meV more in the first or 8 meV in the second, and that gain is counted. One that runs out of steps may have up to 50 meV left. The size correction (after Kumagai and Oba) uses a static permittivity of 9.3 to 9.8 by axis.", "An electron that might trap itself beside it wasn't sought. Only the nearest neighbours are listed, so longer bonds may be left out.", "The remaining notes are on the crystal's structure and ground state.", "r²SCAN puts Cu's and Ag's filled d levels too high, so such a compound's gap is typically 0.6 to 1.1 eV too narrow, and can close."], "structure": {"cell": {"a": 7.272, "b": 7.272, "c": 5.846, "beta": 127.08}, "sites": [["Cu", "4a", 0, 0.137, 0], ["B", "4a", 0.0228, 0.385, 0.5011], ["Se", "4a", 0.165, 0.1479, 0.7502], ["S", "4a", 0.1161, 0.4019, 0.2516]], "relaxed_in": "r²SCAN", "starting_structure": "a calculated one from the Open Quantum Materials Database"}, "values": {"host_band_gap_eV": 2.68, "stable_charges": [0], "transition_levels": []}, "ground_state": {"method": "r²SCAN", "program": "our DFT code", "energy_above_hull_meV_per_atom": 35, "magnetic_order": "none"}, "notes_on_the_results": {"notes": ["VASP then ran DD-RSH-CAM on two of the defect's structures and on the perfect cell, with the atoms held. Those are the states that were stable in r²SCAN or might become so, and the hybrid hasn't tested any other charge. The valence-band top is the perfect cell's highest level, moved by r²SCAN's step from its k-point to the true top, and the gap of 2.7 eV is DD-RSH-CAM's by our DFT code. DD-RSH-CAM's share of exact exchange falls from 100% at short range to 12% at long range, which is the inverse of the crystal's electronic permittivity, and is half way between at 0.4 Å. In our tests DD-RSH-CAM gives Cu₂O its measured gap, but makes those of CuCl, CuBr and CuI 0.5 to 0.8 eV too wide.", "The defect is neutral at every Fermi level, with no level found in the gap. No positive state was found to be stable in the gap. No negative state was found to be stable in the gap.", "Counting from the valence-band top, the study from r²SCAN's energies, in HSE06's gap of 2.4 eV, has no level in the gap.", "At a charge of 0, it has 2 B at 2.07 Å and 2 Cu at 2.36 Å, where S had 2 B at 1.95 Å and 2 Cu at 2.26 Å."], "on_the_method": {"known_error": "This sort of defect wasn't checked systematically, but donors' levels deeper than 0.1 eV were 0.4 eV from measured ones on average, and anion vacancies' 0.2 eV."}}, "run_times": {"this_property": ["Our DFT code, r²SCAN DFPT permittivity and Born charges with their ground state (8 atoms, 120 k-points, further k-points of its own for the field's response): 25 s on 16 vCPUs (AMD EPYC).", "Our DFT code, RPA@r²SCAN dielectric matrix at one q-point with its ground state (8 atoms, 9 k-points, 1,107 empty bands, 150 eV screening cutoff): 44 s on 16 vCPUs (Intel Xeon).", "Our DFT code, DD-RSH-CAM single point (8 atoms, 75 k-points): 29 s on 16 vCPUs (AMD EPYC).", "Our DFT code, DD-RSH-CAM's screened stand-in single point with band energies (8 atoms, 75 k-points, bands at 2 k-points): 59 s on 16 vCPUs (AMD EPYC).", "Our DFT code, r²SCAN single point (8 atoms, 75 k-points): 12 s on 4 vCPUs (AMD EPYC).", "Our DFT code, HSE06 single point with band energies (8 atoms, 75 k-points, bands at 2 k-points): 49 s on 16 vCPUs (AMD EPYC).", "Our DFT code, r²SCAN single point with band energies (8 atoms, 150 k-points, bands at 4 k-points): 15 s on 4 vCPUs (AMD EPYC).", "Our DFT code, r²SCAN DFPT Γ-point phonons, permittivity and Born charges with their ground state (8 atoms, 120 k-points, further k-points of its own for the field's response): 44 s on 16 vCPUs (AMD EPYC).", "pydefect, finite-size charge corrections, 16 runs: 2 to 4 s each on 4 vCPUs, summing to 35 s.", "Its runs, timed or not, include those on the perfect crystal, and the semilocal search for the defect's structures."]}}